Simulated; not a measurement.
{"formula": "Ba3Nb2O8", "space_group": "R-3m", "property": "Bader charges", "method": {"name": "r²SCAN, with Bader's analysis of the density", "program": "our DFT code", "known_error": "In our tests on over 100 crystals, our DFT code's and VASP's mean charges of an element differed by 0.01 e in the median, and by about 0.3 e at most, in perchlorates, where our DFT code's match a calculation with all the electrons."}, "notes": ["A Bader charge is not an oxidation state: in a salt it's usually smaller, and in an alloy it also counts how the atoms share the space.", "Our own script averages the atoms' charges, and gives any maximum of the density on a bond between two like atoms of a non-metal or metalloid to those atoms.", "The remaining notes are on the crystal's structure and ground state.", "In a wide-gap oxide of Ti, V, Nb, Ta, Mo or W, the gap in r²SCAN is typically 0 to 15% below the measured edge of absorption, by our tests."], "values": {"mean_charges_e": {"Ba": 1.63, "Nb": 2.63, "O": -1.27}, "mean_basin_volumes_Å3": {"Ba": 23.9, "Nb": 11.3, "O": 16.5}}, "structure": {"cell": {"a": 6.062, "c": 21.362}, "sites": [["Ba", "3a", 0, 0, 0], ["Ba", "6c", 0, 0, 0.1993], ["Nb", "6c", 0, 0, 0.4056], ["O", "6c", 0, 0, 0.3196], ["O", "18h", 0.1663, 0.8337, 0.5655]], "relaxed_in": "r²SCAN", "starting_structure": "a measured one from the Crystallography Open Database"}, "ground_state": {"method": "r²SCAN", "program": "our DFT code", "energy_above_hull_meV_per_atom": 24, "magnetic_order": "none"}, "run_times": {"this_property": ["Our DFT code, r²SCAN single point with Bader charges (13 atoms, 196 k-points): 11 s on 4 vCPUs (AMD EPYC)."]}}